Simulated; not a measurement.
{"material": "Au₃Cu on InP(001)", "family": "metallic compounds on III–V and II–VI semiconductors", "design": {"semiconductor": "InP", "face": "(001)", "contact": "Au3Cu"}, "name": "Au₃Cu on InP(001)", "semiconductor": "InP", "semiconductor_face": "(001)", "contact": "Au3Cu", "contact_structure": "relaxed from COD 1510492", "contact_space_group": "Pm-3m", "spin": "none, so any magnetic order is left out", "terminating_element": null, "segregated_element": null, "method": "Periodic cells of alternating semiconductor and contact, each with two interfaces and its own orientation of the contact, which takes the strain. The learned potential PET-MAD chose each cell's endings and arrangement. Our DFT code then relaxed all but the semiconductor's middle in r²SCAN (PAW, 480 eV). A barrier joins r²SCAN's Fermi level to the bulk's HSE06 band edges through the electrostatic potential in that middle, with spin–orbit coupling in the valence edge. It and the interface energy are means of the cell's two interfaces. The interface energy is against the bulk semiconductor and the strained contact, whose strain energy is the learned potential's, at the chemical potentials given, which are in the middle of any range that is left free, and against the pure element for any added atoms. That with no reservoir has each cell at the potentials that favour it least, of those that the two crystals allow. A relaxation has settled once its forces are under 0.12 eV/Å and the next step promises under 0.03 eV, or once they are under 0.35 eV/Å and two steps have gained under 0.03 eV.", "check_against_measurements": {"summary": "This method failed its comparison with measurements on such contacts. Against 47 published barriers of cleanly laid contacts on III–V crystals, nearly all pure metals and two on an antimony-covered face, it was 0.30 eV off (root mean square), and 0.19 eV too low on average. The difference between two contacts on one crystal was 0.22 eV off, which is worse than the 0.17 eV of predicting none, though the difference between two semiconductors under one metal did beat that. These compounds, the ordered alloys and interface energies are unchecked. So these values are this method's, and aren't known to be a real contact's.", "properties": {}}, "notes": ["every interface is clean and at 0 K; the search lets the outer 3 to 4 Å of each crystal mix, which for a reactive metal can take up most or all of the contact, as that may be only 11 Å thick", "the search is short and can miss the lowest arrangement, and the barriers have no image lowering or band bending", "the k-mesh is shifted to leave out the zone's centre, so states at a band's very edge aren't sampled; a negative barrier means that the Fermi level lies in the band, and its size is rough", "VASP supplied the band edges' small steps from the k-mesh to the true extrema, and the spin–orbit shift"], "electron_barrier_eV": 0.5, "hole_barrier_eV": 0.84, "hse06_band_gap_eV": 1.34, "interface_energy_J_per_m2": 0.57, "interface_energy_with_no_reservoir_J_per_m2": 0.76, "values_are": "means over the cells", "cells_without_a_result": 0, "barrier_standard_error_eV": 0.07, "barrier_standard_error_is": "from the 0.14 eV by which such a contact's cells usually scatter", "chemical_potentials_against_the_elements_eV": {"In": -0.38, "P": -0.38, "Au": -0.01, "Cu": -0.05}, "cells": [{"contact_face": "(100)", "contact_strains_percent": [4.1, 4.1], "area_angstrom2": 69.7, "formula": "Au44Cu12In36P32", "electron_barrier_eV": 0.46, "hole_barrier_eV": 0.87, "interface_energy_J_per_m2": 0.41, "k_mesh": [4, 4, 1], "largest_force_eV_per_angstrom": 0.019, "relaxation_settled": true, "thickest_mixed_layer_angstrom": 0.0, "contact_atoms": 56, "contact_atoms_over_3.6_angstrom_from_the_semiconductors": 40, "structure_from_the_learned_potential": {"lattice_angstrom": [[8.349, 0.0, 0.0], [0.0, 8.349, 0.0], [0.002, -4.147, 39.097]], "species": ["Cu", "Cu", "Cu", "Cu", "Au", "Au", "Au", "Au", "Au", "Au", "Au", "Au", "Au", "Au", "Au", "Au", "In", "In", "In", "In", "P", "P", "P", "P", "In", "In", "In", "In", "P", "P", "P", "P", "In", "In", "In", "In", "P", "P", "P", "P", "In", "In", "In", "In", "P", "P", "P", "P", "In", "In", "In", "In", "P", "P", "P", "P", "In", "In", "In", "In", "P", "P", "P", "P", "In", "In", "In", "In", "P", "P", "P", "P", "In", "In", "In", "In", "P", "P", "P", "P", "In", "In", "In", "In", "Au", "Au", "Au", "Au", "Au", "Au", "Au", "Au", "Au", "Au", "Au", "Au", "Cu", "Cu", "Cu", "Cu", "Au", "Au", "Au", "Au", "Au", "Au", "Au", "Au", "Cu", "Au", "Cu", "Au", "Cu", "Au", "Cu", "Au", "Au", "Au", "Au", "Au", "Au", "Au", "Au", "Au"], "cartesian_positions_angstrom": [[2.089, 6.247, -17.249], [2.091, 2.071, -17.248], [6.266, 2.071, -17.245], [6.264, 6.247, -17.245], [8.345, 4.154, -17.229], [4.174, 4.154, -17.229], [8.345, 8.329, -17.229], [4.174, 8.329, -17.229], [4.172, 6.243, -15.404], [0.009, 2.068, -15.404], [0.006, 6.243, -15.404], [4.176, 2.068, -15.404], [6.262, 4.153, -15.209], [6.262, 8.327, -15.209], [2.087, 8.328, -15.208], [2.087, 4.153, -15.208], [8.346, 8.339, -13.358], [4.176, 8.339, -13.358], [8.346, 4.164, -13.358], [4.176, 4.164, -13.358], [8.35, 6.252, -11.822], [4.177, 6.253, -11.823], [8.349, 2.078, -11.822], [4.174, 2.078, -11.823], [2.087, 2.087, -10.336], [2.088, 6.261, -10.336], [6.262, 6.26, -10.336], [6.261, 2.086, -10.335], [2.088, 4.173, -8.86], [6.262, 8.346, -8.86], [2.088, 8.347, -8.86], [6.262, 4.172, -8.86], [4.174, 4.174, -7.38], [4.174, 8.348, -7.38], [-0.0, 4.173, -7.38], [-0.001, 8.348, -7.38], [4.176, 6.26, -5.905], [4.176, 2.085, -5.905], [0.001, 6.26, -5.905], [0.001, 2.085, -5.904], [6.262, 2.087, -4.428], [6.262, 6.262, -4.428], [2.087, 2.087, -4.428], [2.087, 6.262, -4.428], [6.262, 4.174, -2.952], [6.262, 0.0, -2.952], [2.087, 4.174, -2.952], [2.087, 0.0, -2.952], [0.0, 8.349, -1.476], [0.0, 4.174, -1.476], [4.174, 8.349, -1.476], [4.174, 4.174, -1.476], [0.0, 2.087, 0.0], [0.0, 6.262, 0.0], [4.174, 2.087, 0.0], [4.174, 6.262, 0.0], [2.087, 6.262, 1.476], [2.087, 2.087, 1.476], [6.262, 6.262, 1.476], [6.262, 2.087, 1.476], [2.087, 0.0, 2.952], [2.087, 4.174, 2.952], [6.262, 0.0, 2.952], [6.262, 4.174, 2.952], [4.174, 4.174, 4.428], [4.174, 8.349, 4.428], [0.0, 4.174, 4.428], [0.0, 0.0, 4.428], [4.175, 6.261, 5.908], [4.175, 2.086, 5.908], [0.0, 6.261, 5.908], [0.0, 2.086, 5.908], [6.262, 2.086, 7.382], [6.261, 6.261, 7.383], [2.087, 2.088, 7.382], [2.087, 6.262, 7.382], [2.086, -0.001, 8.869], [2.086, 4.174, 8.868], [6.26, 4.172, 8.868], [6.26, 8.347, 8.868], [8.345, 0.013, 10.405], [4.171, 4.182, 10.405], [4.171, 0.013, 10.405], [8.345, 4.182, 10.405], [0.001, 6.27, 12.256], [4.174, 6.27, 12.256], [4.176, 2.096, 12.258], [8.348, 2.096, 12.258], [2.086, 4.185, 12.446], [2.086, 8.35, 12.446], [6.261, 4.194, 12.446], [6.261, 8.355, 12.446], [4.173, 4.18, 14.271], [-0.001, 4.179, 14.271], [-0.001, 0.009, 14.271], [4.173, 0.009, 14.271], [6.261, 2.099, 14.291], [2.087, 2.095, 14.292], [2.085, 6.269, 14.295], [6.259, 6.273, 14.297], [2.087, 4.183, 16.171], [4.174, 2.095, 16.172], [2.087, 0.009, 16.171], [4.173, 6.27, 16.169], [6.262, 4.184, 16.171], [-0.001, 2.095, 16.172], [6.262, 0.01, 16.171], [-0.001, 6.269, 16.169], [2.087, 2.098, 18.071], [4.174, 4.183, 18.071], [2.087, 6.272, 18.071], [4.175, 0.008, 18.072], [6.262, 2.098, 18.071], [0.0, 4.182, 18.071], [6.262, 6.272, 18.07], [0.001, 0.007, 18.072], [2.089, 4.185, 19.973], [4.176, 2.095, 19.97], [2.089, 0.01, 19.973], [4.177, 6.27, 19.97], [6.263, 4.185, 19.971], [0.002, 2.095, 19.97], [6.263, 0.01, 19.971], [0.002, 6.27, 19.97]]}, "structure_relaxed_in_r2scan": {"lattice_angstrom": [[8.349, 0.0, 0.0], [0.0, 8.349, 0.0], [0.001, -4.148, 38.995]], "species": ["Cu", "Cu", "Cu", "Cu", "Au", "Au", "Au", "Au", "Au", "Au", "Au", "Au", "Au", "Au", "Au", "Au", "In", "In", "In", "In", "P", "P", "P", "P", "In", "In", "In", "In", "P", "P", "P", "P", "In", "In", "In", "In", "P", "P", "P", "P", "In", "In", "In", "In", "P", "P", "P", "P", "In", "In", "In", "In", "P", "P", "P", "P", "In", "In", "In", "In", "P", "P", "P", "P", "In", "In", "In", "In", "P", "P", "P", "P", "In", "In", "In", "In", "P", "P", "P", "P", "In", "In", "In", "In", "Au", "Au", "Au", "Au", "Au", "Au", "Au", "Au", "Au", "Au", "Au", "Au", "Cu", "Cu", "Cu", "Cu", "Au", "Au", "Au", "Au", "Au", "Au", "Au", "Au", "Cu", "Au", "Cu", "Au", "Cu", "Au", "Cu", "Au", "Au", "Au", "Au", "Au", "Au", "Au", "Au", "Au"], "cartesian_positions_angstrom": [[2.088, 6.247, -17.222], [2.089, 2.072, -17.222], [6.264, 2.072, -17.219], [6.262, 6.247, -17.219], [8.346, 4.157, -17.218], [4.175, 4.157, -17.218], [8.346, 8.332, -17.218], [4.175, 8.332, -17.218], [4.171, 6.246, -15.408], [0.005, 2.072, -15.408], [0.003, 6.246, -15.408], [4.174, 2.072, -15.408], [6.261, 4.16, -15.206], [6.261, 8.334, -15.205], [2.087, 8.334, -15.204], [2.087, 4.159, -15.205], [8.346, 8.339, -13.374], [4.176, 8.339, -13.374], [8.346, 4.164, -13.375], [4.176, 4.164, -13.374], [8.349, 6.253, -11.843], [4.174, 6.253, -11.842], [8.348, 2.078, -11.842], [4.174, 2.078, -11.841], [2.087, 2.084, -10.355], [2.087, 6.258, -10.356], [6.262, 6.258, -10.356], [6.261, 2.083, -10.355], [2.087, 4.172, -8.872], [6.261, 8.346, -8.872], [2.087, 8.346, -8.872], [6.262, 4.171, -8.872], [4.174, 4.173, -7.392], [4.174, 8.347, -7.392], [0.0, 4.173, -7.392], [-0.0, 8.347, -7.392], [4.174, 6.26, -5.909], [4.174, 2.086, -5.909], [-0.0, 6.26, -5.909], [-0.0, 2.086, -5.909], [6.262, 2.087, -4.428], [6.262, 6.262, -4.428], [2.087, 2.087, -4.428], [2.087, 6.262, -4.428], [6.262, 4.174, -2.952], [6.262, 0.0, -2.952], [2.087, 4.174, -2.952], [2.087, 0.0, -2.952], [0.0, 8.349, -1.476], [0.0, 4.174, -1.476], [4.174, 8.349, -1.476], [4.174, 4.174, -1.476], [0.0, 2.087, 0.0], [0.0, 6.262, 0.0], [4.174, 2.087, 0.0], [4.174, 6.262, 0.0], [2.087, 6.262, 1.476], [2.087, 2.087, 1.476], [6.262, 6.262, 1.476], [6.262, 2.087, 1.476], [2.087, 0.0, 2.952], [2.087, 4.174, 2.952], [6.262, 0.0, 2.952], [6.262, 4.174, 2.952], [4.174, 4.174, 4.428], [4.174, 8.349, 4.428], [0.0, 4.174, 4.428], [0.0, 0.0, 4.428], [4.174, 6.262, 5.914], [4.174, 2.088, 5.913], [-0.0, 6.262, 5.913], [-0.0, 2.088, 5.913], [6.262, 2.089, 7.402], [6.262, 6.264, 7.402], [2.087, 2.09, 7.402], [2.087, 6.264, 7.402], [2.087, 0.004, 8.895], [2.087, 4.178, 8.895], [6.261, 4.177, 8.896], [6.261, 8.352, 8.896], [8.349, 0.008, 10.434], [4.174, 4.178, 10.434], [4.174, 0.008, 10.434], [8.349, 4.178, 10.434], [-0.0, 6.269, 12.268], [4.173, 6.269, 12.268], [4.174, 2.094, 12.27], [8.348, 2.094, 12.27], [2.087, 4.185, 12.475], [2.087, 8.352, 12.475], [6.261, 4.191, 12.475], [6.261, 8.355, 12.475], [4.174, 4.18, 14.289], [-0.0, 4.18, 14.289], [-0.0, 0.01, 14.289], [4.174, 0.01, 14.289], [6.262, 2.098, 14.287], [2.087, 2.095, 14.288], [2.086, 6.269, 14.291], [6.26, 6.273, 14.292], [2.087, 4.183, 16.163], [4.174, 2.095, 16.164], [2.087, 0.008, 16.163], [4.174, 6.27, 16.161], [6.261, 4.184, 16.163], [-0.0, 2.095, 16.164], [6.262, 0.009, 16.163], [-0.0, 6.27, 16.161], [2.087, 2.097, 18.04], [4.174, 4.183, 18.036], [2.087, 6.272, 18.038], [4.174, 0.008, 18.036], [6.262, 2.098, 18.039], [0.0, 4.183, 18.036], [6.262, 6.272, 18.038], [0.0, 0.008, 18.036], [2.087, 4.185, 19.91], [4.175, 2.096, 19.909], [2.088, 0.01, 19.911], [4.175, 6.271, 19.909], [6.262, 4.185, 19.908], [0.001, 2.096, 19.909], [6.262, 0.01, 19.909], [0.001, 6.271, 19.909]]}}, {"contact_face": "(111)", "contact_strains_percent": [4.1, 0.2], "area_angstrom2": 87.1, "formula": "Au55Cu13In50P45", "electron_barrier_eV": 0.56, "hole_barrier_eV": 0.77, "interface_energy_J_per_m2": 0.62, "k_mesh": [6, 2, 1], "largest_force_eV_per_angstrom": 0.024, "relaxation_settled": true, "thickest_mixed_layer_angstrom": 0.0, "contact_atoms": 68, "contact_atoms_over_3.6_angstrom_from_the_semiconductors": 47, "structure_from_the_learned_potential": {"lattice_angstrom": [[4.174, 4.174, 0.0], [-12.523, 8.349, 0.0], [5.645, -1.592, 41.838]], "species": ["Cu", "Cu", "Cu", "Au", "Au", "Au", "Au", "Au", "Au", "Au", "Au", "Au", "Au", "Cu", "Au", "Au", "Au", "Au", "Au", "Au", "Au", "Au", "Au", "In", "In", "In", "In", "In", "P", "P", "P", "P", "P", "In", "In", "In", "In", "In", "P", "P", "P", "P", "P", "In", "In", "In", "In", "In", "P", "P", "P", "P", "P", "In", "In", "In", "In", "In", "P", "P", "P", "P", "P", "In", "In", "In", "In", "In", "P", "P", "P", "P", "P", "In", "In", "In", "In", "In", "P", "P", "P", "P", "P", "In", "In", "In", "In", "In", "P", "P", "P", "P", "P", "In", "In", "In", "In", "In", "P", "P", "P", "P", "P", "In", "In", "In", "In", "In", "P", "P", "P", "P", "P", "In", "In", "In", "In", "In", "Au", "Au", "Au", "Au", "Au", "Au", "Au", "Au", "Au", "Au", "Au", "Au", "Au", "Au", "Au", "Au", "Cu", "Cu", "Au", "Cu", "Au", "Cu", "Cu", "Cu", "Au", "Au", "Au", "Au", "Au", "Au", "Au", "Au", "Au", "Cu", "Cu", "Cu", "Au", "Au", "Au", "Au", "Au", "Au", "Au", "Au", "Au"], "cartesian_positions_angstrom": [[-8.988, 9.872, -17.899], [-3.481, 8.567, -17.685], [-2.049, 2.964, -17.567], [-0.048, 4.968, -17.569], [-5.504, 6.597, -17.629], [2.99, 4.372, -17.646], [-6.266, 9.318, -17.704], [-2.726, 5.909, -17.528], [-10.986, 7.909, -17.72], [0.918, 2.281, -17.618], [-8.226, 7.205, -17.652], [-4.798, 3.722, -17.441], [-8.201, 10.68, -15.613], [-4.403, 5.825, -15.421], [-7.092, 5.676, -15.42], [-0.729, 2.054, -15.379], [0.627, 6.327, -15.306], [-2.035, 4.554, -15.142], [-9.675, 6.705, -15.2], [1.893, 3.761, -15.101], [-6.035, 8.184, -15.161], [-2.101, 7.311, -15.02], [-10.584, 9.299, -15.133], [-8.274, 8.41, -13.523], [4.132, 4.188, -13.401], [-4.223, 4.142, -13.334], [-4.083, 8.338, -13.301], [-0.061, 4.162, -13.272], [-8.318, 6.316, -11.876], [-4.187, 6.238, -11.802], [-8.328, 10.432, -11.885], [-0.004, 6.262, -11.77], [-0.024, 2.057, -11.792], [-6.239, 10.448, -10.395], [-10.409, 10.418, -10.371], [-6.285, 6.279, -10.333], [-2.105, 6.255, -10.306], [-2.09, 2.073, -10.291], [-6.256, 8.375, -8.877], [-10.424, 8.339, -8.881], [-2.098, 8.36, -8.856], [2.092, 4.14, -8.857], [-2.088, 4.168, -8.833], [0.014, -0.009, -7.392], [-4.185, 8.36, -7.378], [-8.344, 8.356, -7.394], [0.008, 4.162, -7.371], [-4.188, 4.176, -7.372], [0.002, 2.073, -5.903], [-8.348, 6.272, -5.905], [-8.347, 10.434, -5.905], [0.001, 6.257, -5.903], [-4.176, 6.268, -5.903], [-6.262, 10.436, -4.428], [-2.087, 6.262, -4.428], [-6.262, 6.262, -4.428], [2.087, 2.087, -4.428], [-2.087, 2.087, -4.428], [-10.436, 8.349, -2.952], [-6.262, 4.174, -2.952], [-6.262, 8.349, -2.952], [2.087, 4.174, -2.952], [-2.087, 4.174, -2.952], [-4.174, 8.349, -1.476], [0.0, 4.174, -1.476], [-4.174, 4.174, -1.476], [-8.349, 8.349, -1.476], [0.0, 0.0, -1.476], [-8.349, 6.262, 0.0], [0.0, 6.262, 0.0], [-4.174, 6.262, 0.0], [-8.349, 10.436, 0.0], [0.0, 2.087, 0.0], [-2.087, 6.262, 1.476], [2.087, 2.087, 1.476], [-2.087, 2.087, 1.476], [-6.262, 6.262, 1.476], [-6.262, 10.436, 1.476], [-6.262, 4.174, 2.952], [2.087, 4.174, 2.952], [-2.087, 4.174, 2.952], [-6.262, 8.349, 2.952], [-10.436, 8.349, 2.952], [0.0, 4.174, 4.428], [-8.349, 8.349, 4.428], [0.0, 0.0, 4.428], [-4.174, 4.174, 4.428], [-4.174, 8.349, 4.428], [-0.026, 6.266, 5.904], [-8.324, 10.432, 5.903], [-0.007, 2.088, 5.9], [-4.186, 6.262, 5.907], [-8.33, 6.259, 5.904], [2.096, 2.074, 7.352], [-6.261, 6.261, 7.409], [-6.234, 10.406, 7.389], [-2.107, 2.111, 7.364], [-2.109, 6.295, 7.397], [2.08, 4.174, 8.802], [-10.384, 8.337, 8.83], [-2.141, 4.194, 8.851], [-6.223, 8.336, 8.903], [-2.119, 8.364, 8.913], [-8.333, 12.485, 10.23], [-0.019, 4.198, 10.257], [-8.323, 8.318, 10.357], [-4.202, 4.232, 10.38], [-4.176, 8.347, 10.462], [0.012, 2.064, 11.671], [-8.29, 10.451, 11.761], [-0.07, 6.262, 11.767], [-8.325, 6.283, 11.927], [-4.219, 6.256, 11.983], [-2.086, 2.057, 13.145], [-10.428, 10.443, 13.18], [-6.257, 10.521, 13.429], [-2.104, 6.233, 13.455], [-6.298, 6.317, 13.583], [1.375, 4.041, 14.943], [-7.486, 8.488, 14.912], [-4.771, 8.44, 14.984], [-10.196, 8.539, 15.113], [-1.56, 4.073, 15.062], [-0.29, 1.472, 15.17], [0.244, 6.669, 15.159], [-6.233, 4.17, 15.262], [-8.539, 11.128, 15.29], [-5.51, 6.402, 17.069], [-2.647, 5.968, 16.975], [-8.359, 7.021, 17.207], [0.024, 4.918, 17.365], [0.903, 2.214, 17.503], [-6.258, 9.181, 17.392], [2.822, 4.284, 17.509], [-1.945, 2.805, 17.407], [-9.013, 9.74, 17.501], [-11.103, 7.684, 17.567], [-3.579, 8.494, 17.397], [-4.485, 3.834, 17.484], [-5.681, 10.715, 19.674], [-4.247, 5.302, 19.597], [1.24, 3.778, 19.73], [-10.581, 9.325, 19.812], [-7.822, 8.601, 19.694], [-8.536, 11.42, 19.813], [-5.038, 7.929, 19.6], [-2.215, 7.258, 19.473], [-7.068, 5.868, 19.491], [0.57, 6.504, 19.656], [-0.806, 1.716, 19.734], [-1.571, 4.494, 19.601], [-6.574, 7.451, 21.897], [-1.035, 6.084, 21.881], [0.35, 0.519, 22.062], [-7.288, 10.182, 21.988], [-4.48, 9.575, 21.837], [-9.405, 8.136, 22.033], [-5.866, 4.703, 21.767], [-3.106, 3.978, 21.884], [-3.752, 6.756, 21.812], [-0.328, 3.29, 22.0], [2.437, 2.579, 22.102], [1.75, 5.361, 21.948]]}, "structure_relaxed_in_r2scan": {"lattice_angstrom": [[4.174, 4.174, 0.0], [-12.523, 8.349, 0.0], [5.62, -1.583, 41.829]], "species": ["Cu", "Cu", "Cu", "Au", "Au", "Au", "Au", "Au", "Au", "Au", "Au", "Au", "Au", "Cu", "Au", "Au", "Au", "Au", "Au", "Au", "Au", "Au", "Au", "In", "In", "In", "In", "In", "P", "P", "P", "P", "P", "In", "In", "In", "In", "In", "P", "P", "P", "P", "P", "In", "In", "In", "In", "In", "P", "P", "P", "P", "P", "In", "In", "In", "In", "In", "P", "P", "P", "P", "P", "In", "In", "In", "In", "In", "P", "P", "P", "P", "P", "In", "In", "In", "In", "In", "P", "P", "P", "P", "P", "In", "In", "In", "In", "In", "P", "P", "P", "P", "P", "In", "In", "In", "In", "In", "P", "P", "P", "P", "P", "In", "In", "In", "In", "In", "P", "P", "P", "P", "P", "In", "In", "In", "In", "In", "Au", "Au", "Au", "Au", "Au", "Au", "Au", "Au", "Au", "Au", "Au", "Au", "Au", "Au", "Au", "Au", "Cu", "Cu", "Au", "Cu", "Au", "Cu", "Cu", "Cu", "Au", "Au", "Au", "Au", "Au", "Au", "Au", "Au", "Au", "Cu", "Cu", "Cu", "Au", "Au", "Au", "Au", "Au", "Au", "Au", "Au", "Au"], "cartesian_positions_angstrom": [[-8.961, 9.866, -17.912], [-3.482, 8.552, -17.731], [-2.042, 2.938, -17.576], [-0.065, 4.935, -17.605], [-5.506, 6.607, -17.642], [3.009, 4.372, -17.653], [-6.266, 9.315, -17.71], [-2.717, 5.913, -17.529], [-10.984, 7.899, -17.738], [0.956, 2.265, -17.641], [-8.229, 7.196, -17.683], [-4.794, 3.723, -17.458], [-8.212, 10.679, -15.604], [-4.39, 5.868, -15.419], [-7.123, 5.663, -15.473], [-0.694, 2.074, -15.401], [0.592, 6.316, -15.346], [-2.043, 4.534, -15.15], [-9.673, 6.709, -15.214], [1.892, 3.79, -15.105], [-6.043, 8.167, -15.159], [-2.086, 7.326, -15.015], [-10.579, 9.288, -15.12], [-8.27, 8.436, -13.516], [4.135, 4.193, -13.391], [-4.198, 4.129, -13.329], [-4.076, 8.34, -13.31], [-0.071, 4.155, -13.265], [-8.333, 6.32, -11.876], [-4.199, 6.234, -11.803], [-8.339, 10.447, -11.857], [-0.008, 6.253, -11.751], [-0.032, 2.059, -11.767], [-6.24, 10.446, -10.381], [-10.417, 10.42, -10.351], [-6.294, 6.278, -10.332], [-2.118, 6.252, -10.304], [-2.096, 2.071, -10.27], [-6.259, 8.371, -8.87], [-10.427, 8.338, -8.868], [-2.105, 8.358, -8.854], [2.087, 4.14, -8.839], [-2.095, 4.172, -8.823], [0.013, -0.01, -7.387], [-4.186, 8.356, -7.379], [-8.344, 8.353, -7.392], [0.002, 4.164, -7.366], [-4.194, 4.176, -7.374], [-0.001, 2.074, -5.901], [-8.348, 6.269, -5.904], [-8.347, 10.432, -5.902], [-0.002, 6.26, -5.901], [-4.178, 6.267, -5.902], [-6.262, 10.436, -4.428], [-2.087, 6.262, -4.428], [-6.262, 6.262, -4.428], [2.087, 2.087, -4.428], [-2.087, 2.087, -4.428], [-10.436, 8.349, -2.952], [-6.262, 4.174, -2.952], [-6.262, 8.349, -2.952], [2.087, 4.174, -2.952], [-2.087, 4.174, -2.952], [-4.174, 8.349, -1.476], [0.0, 4.174, -1.476], [-4.174, 4.174, -1.476], [-8.349, 8.349, -1.476], [0.0, 0.0, -1.476], [-8.349, 6.262, 0.0], [0.0, 6.262, 0.0], [-4.174, 6.262, 0.0], [-8.349, 10.436, 0.0], [0.0, 2.087, 0.0], [-2.087, 6.262, 1.476], [2.087, 2.087, 1.476], [-2.087, 2.087, 1.476], [-6.262, 6.262, 1.476], [-6.262, 10.436, 1.476], [-6.262, 4.174, 2.952], [2.087, 4.174, 2.952], [-2.087, 4.174, 2.952], [-6.262, 8.349, 2.952], [-10.436, 8.349, 2.952], [0.0, 4.174, 4.428], [-8.349, 8.349, 4.428], [0.0, 0.0, 4.428], [-4.174, 4.174, 4.428], [-4.174, 8.349, 4.428], [-0.022, 6.266, 5.903], [-8.322, 10.433, 5.904], [-0.005, 2.087, 5.901], [-4.183, 6.263, 5.91], [-8.332, 6.259, 5.906], [2.1, 2.069, 7.35], [-6.259, 6.259, 7.409], [-6.234, 10.402, 7.393], [-2.105, 2.108, 7.363], [-2.102, 6.295, 7.396], [2.082, 4.171, 8.796], [-10.38, 8.337, 8.829], [-2.134, 4.194, 8.844], [-6.214, 8.331, 8.904], [-2.118, 8.362, 8.911], [-8.331, 12.485, 10.223], [-0.014, 4.187, 10.251], [-8.316, 8.318, 10.355], [-4.194, 4.237, 10.372], [-4.168, 8.34, 10.469], [0.008, 2.059, 11.673], [-8.277, 10.456, 11.749], [-0.054, 6.259, 11.739], [-8.315, 6.283, 11.924], [-4.202, 6.246, 11.99], [-2.093, 2.05, 13.147], [-10.412, 10.44, 13.171], [-6.243, 10.544, 13.435], [-2.059, 6.225, 13.444], [-6.291, 6.305, 13.602], [1.414, 4.027, 14.96], [-7.495, 8.494, 14.91], [-4.784, 8.41, 15.002], [-10.219, 8.557, 15.127], [-1.586, 4.084, 15.104], [-0.303, 1.502, 15.205], [0.261, 6.633, 15.2], [-6.237, 4.139, 15.27], [-8.512, 11.107, 15.321], [-5.521, 6.41, 17.075], [-2.656, 5.983, 17.003], [-8.375, 7.054, 17.233], [0.008, 4.895, 17.398], [0.909, 2.221, 17.539], [-6.262, 9.207, 17.408], [2.81, 4.3, 17.526], [-1.953, 2.791, 17.449], [-9.014, 9.731, 17.536], [-11.11, 7.705, 17.594], [-3.591, 8.531, 17.396], [-4.48, 3.854, 17.482], [-5.684, 10.718, 19.673], [-4.258, 5.302, 19.6], [1.231, 3.787, 19.733], [-10.596, 9.334, 19.838], [-7.84, 8.584, 19.69], [-8.55, 11.424, 19.821], [-5.043, 7.925, 19.584], [-2.214, 7.275, 19.46], [-7.07, 5.871, 19.483], [0.547, 6.505, 19.654], [-0.809, 1.729, 19.742], [-1.611, 4.499, 19.6], [-6.572, 7.441, 21.888], [-1.046, 6.084, 21.868], [0.332, 0.52, 22.06], [-7.285, 10.15, 21.958], [-4.475, 9.58, 21.823], [-9.414, 8.128, 22.037], [-5.867, 4.702, 21.746], [-3.12, 3.969, 21.88], [-3.753, 6.761, 21.789], [-0.332, 3.299, 21.991], [2.448, 2.574, 22.119], [1.744, 5.347, 21.933]]}}, {"contact_face": "(110)", "contact_strains_percent": [4.1, -1.8], "area_angstrom2": 69.7, "formula": "Au44Cu12In36P32", "electron_barrier_eV": 0.53, "hole_barrier_eV": 0.8, "interface_energy_J_per_m2": 0.64, "k_mesh": [4, 2, 1], "largest_force_eV_per_angstrom": 0.04, "relaxation_settled": true, "thickest_mixed_layer_angstrom": 0.0, "contact_atoms": 56, "contact_atoms_over_3.6_angstrom_from_the_semiconductors": 39, "structure_from_the_learned_potential": {"lattice_angstrom": [[4.174, 4.174, 0.0], [-8.349, 8.349, 0.0], [3.521, 0.601, 39.033]], "species": ["Au", "Au", "Au", "Au", "Au", "Au", "Cu", "Cu", "Cu", "Au", "Au", "Au", "Au", "Au", "Au", "Au", "Au", "Au", "Au", "In", "In", "In", "In", "P", "P", "P", "P", "In", "In", "In", "In", "P", "P", "P", "P", "In", "In", "In", "In", "P", "P", "P", "P", "In", "In", "In", "In", "P", "P", "P", "P", "In", "In", "In", "In", "P", "P", "P", "P", "In", "In", "In", "In", "P", "P", "P", "P", "In", "In", "In", "In", "P", "P", "P", "P", "In", "In", "In", "In", "P", "P", "P", "P", "In", "In", "In", "In", "Au", "Au", "Au", "Au", "Au", "Au", "Au", "Au", "Au", "Au", "Cu", "Cu", "Cu", "Au", "Au", "Au", "Au", "Au", "Au", "Cu", "Cu", "Cu", "Au", "Au", "Au", "Au", "Au", "Au", "Au", "Au", "Au", "Cu", "Cu", "Cu", "Au", "Au", "Au"], "cartesian_positions_angstrom": [[-2.556, 4.616, -15.324], [2.365, 3.985, -15.285], [-0.392, 6.739, -15.263], [0.236, 1.878, -15.232], [-3.274, 9.538, -15.069], [-5.201, 7.39, -15.008], [-2.663, 7.1, -13.934], [-0.09, 4.313, -13.956], [-5.841, 9.83, -13.897], [-2.156, 2.216, -13.818], [-7.605, 7.842, -13.744], [-0.937, 9.082, -13.688], [-2.556, 4.788, -12.56], [2.407, 3.772, -12.527], [-3.897, 9.753, -12.202], [-0.31, 6.808, -12.252], [0.194, 1.743, -12.24], [-4.423, 7.067, -12.061], [-0.073, 4.278, -11.288], [2.05, 6.269, -10.583], [-6.037, 10.319, -10.429], [-2.114, 10.413, -10.322], [-2.283, 6.367, -10.322], [2.123, 4.159, -8.96], [-2.121, 4.161, -8.925], [-6.276, 8.337, -8.837], [-2.074, 8.368, -8.784], [4.138, 4.222, -7.377], [0.013, 4.162, -7.47], [0.035, 8.307, -7.341], [-4.193, 8.357, -7.343], [0.001, 2.121, -5.908], [0.002, 6.211, -5.908], [-4.173, 6.249, -5.902], [-4.175, 10.464, -5.907], [-2.087, 10.436, -4.428], [-6.262, 10.436, -4.428], [2.087, 6.262, -4.428], [-2.087, 6.262, -4.428], [-6.262, 8.349, -2.952], [2.087, 4.174, -2.952], [-2.087, 4.174, -2.952], [-2.087, 8.349, -2.952], [0.0, 8.349, -1.476], [-4.174, 8.349, -1.476], [4.174, 4.174, -1.476], [0.0, 4.174, -1.476], [-4.174, 6.262, 0.0], [-4.174, 10.436, 0.0], [0.0, 2.087, 0.0], [0.0, 6.262, 0.0], [2.087, 6.262, 1.476], [-2.087, 6.262, 1.476], [-2.087, 10.436, 1.476], [2.087, 2.087, 1.476], [-2.087, 4.174, 2.952], [-2.087, 8.349, 2.952], [-6.262, 8.349, 2.952], [2.087, 4.174, 2.952], [4.174, 4.174, 4.428], [0.0, 4.174, 4.428], [0.0, 8.349, 4.428], [-4.174, 8.349, 4.428], [0.006, 2.086, 5.907], [-0.006, 6.262, 5.907], [-4.18, 6.26, 5.902], [-4.169, 10.437, 5.903], [-2.088, 10.438, 7.387], [2.097, 2.078, 7.382], [2.086, 6.265, 7.373], [-2.099, 6.273, 7.382], [2.109, 4.172, 8.851], [-2.114, 4.179, 8.853], [-2.131, 8.354, 8.868], [-6.214, 8.345, 8.87], [-0.002, 4.182, 10.283], [-8.308, 8.313, 10.311], [-0.046, 8.385, 10.319], [-4.172, 8.345, 10.43], [-0.022, 2.081, 11.75], [0.006, 6.272, 11.765], [-4.18, 10.472, 11.894], [-4.173, 6.224, 11.903], [-2.089, 2.113, 13.263], [1.961, 2.313, 13.314], [-1.977, 6.04, 13.346], [-2.097, 10.448, 13.534], [-4.204, 8.367, 14.224], [1.311, 4.462, 15.066], [-1.372, 3.906, 15.114], [-6.732, 8.616, 15.191], [-1.676, 8.113, 15.196], [-3.705, 5.897, 15.5], [-4.711, 10.855, 15.482], [-0.656, 0.877, 16.642], [0.576, 7.548, 16.683], [-2.122, 10.449, 16.764], [-1.409, 5.797, 16.867], [1.325, 2.611, 16.848], [-4.198, 8.372, 16.898], [1.032, 5.164, 17.972], [-1.116, 3.239, 17.995], [-6.634, 8.687, 18.173], [-1.776, 8.06, 18.22], [-3.899, 5.916, 18.267], [-4.529, 10.837, 18.231], [0.663, 7.667, 19.551], [-2.119, 10.451, 19.633], [3.418, 4.935, 19.506], [-1.424, 5.601, 19.58], [-4.197, 8.372, 19.641], [1.331, 2.809, 19.549], [1.01, 5.265, 20.882], [-1.103, 3.162, 20.901], [-1.78, 8.002, 21.092], [-3.851, 5.943, 21.086], [-4.572, 10.818, 21.002], [-6.648, 8.716, 20.976], [-1.453, 5.606, 22.44], [-4.185, 8.361, 22.456], [1.338, 2.822, 22.348], [0.665, 7.681, 22.394], [-2.128, 10.438, 22.431], [3.429, 4.917, 22.337]]}, "structure_relaxed_in_r2scan": {"lattice_angstrom": [[4.174, 4.174, 0.0], [-8.349, 8.349, 0.0], [3.491, 0.632, 39.033]], "species": ["Au", "Au", "Au", "Au", "Au", "Au", "Cu", "Cu", "Cu", "Au", "Au", "Au", "Au", "Au", "Au", "Au", "Au", "Au", "Au", "In", "In", "In", "In", "P", "P", "P", "P", "In", "In", "In", "In", "P", "P", "P", "P", "In", "In", "In", "In", "P", "P", "P", "P", "In", "In", "In", "In", "P", "P", "P", "P", "In", "In", "In", "In", "P", "P", "P", "P", "In", "In", "In", "In", "P", "P", "P", "P", "In", "In", "In", "In", "P", "P", "P", "P", "In", "In", "In", "In", "P", "P", "P", "P", "In", "In", "In", "In", "Au", "Au", "Au", "Au", "Au", "Au", "Au", "Au", "Au", "Au", "Cu", "Cu", "Cu", "Au", "Au", "Au", "Au", "Au", "Au", "Cu", "Cu", "Cu", "Au", "Au", "Au", "Au", "Au", "Au", "Au", "Au", "Au", "Cu", "Cu", "Cu", "Au", "Au", "Au"], "cartesian_positions_angstrom": [[-2.54, 4.602, -15.341], [2.371, 3.973, -15.289], [-0.369, 6.719, -15.292], [0.223, 1.875, -15.258], [-3.264, 9.524, -15.076], [-5.193, 7.402, -15.021], [-2.631, 7.087, -13.972], [-0.092, 4.295, -14.014], [-5.864, 9.833, -13.915], [-2.151, 2.215, -13.81], [-7.609, 7.832, -13.784], [-0.919, 9.089, -13.736], [-2.548, 4.759, -12.564], [2.429, 3.794, -12.52], [-3.954, 9.771, -12.176], [-0.341, 6.822, -12.274], [0.218, 1.741, -12.255], [-4.372, 7.059, -12.076], [-0.065, 4.288, -11.365], [2.047, 6.269, -10.575], [-6.056, 10.361, -10.398], [-2.088, 10.422, -10.356], [-2.296, 6.342, -10.319], [2.122, 4.19, -8.914], [-2.142, 4.145, -8.897], [-6.293, 8.345, -8.842], [-2.076, 8.367, -8.803], [4.146, 4.22, -7.359], [0.002, 4.165, -7.45], [0.013, 8.309, -7.332], [-4.198, 8.356, -7.367], [-0.0, 2.124, -5.897], [-0.002, 6.214, -5.899], [-4.174, 6.258, -5.902], [-4.177, 10.453, -5.905], [-2.087, 10.436, -4.428], [-6.262, 10.436, -4.428], [2.087, 6.262, -4.428], [-2.087, 6.262, -4.428], [-6.262, 8.349, -2.952], [2.087, 4.174, -2.952], [-2.087, 4.174, -2.952], [-2.087, 8.349, -2.952], [0.0, 8.349, -1.476], [-4.174, 8.349, -1.476], [4.174, 4.174, -1.476], [0.0, 4.174, -1.476], [-4.174, 6.262, 0.0], [-4.174, 10.436, 0.0], [0.0, 2.087, 0.0], [0.0, 6.262, 0.0], [2.087, 6.262, 1.476], [-2.087, 6.262, 1.476], [-2.087, 10.436, 1.476], [2.087, 2.087, 1.476], [-2.087, 4.174, 2.952], [-2.087, 8.349, 2.952], [-6.262, 8.349, 2.952], [2.087, 4.174, 2.952], [4.174, 4.174, 4.428], [0.0, 4.174, 4.428], [0.0, 8.349, 4.428], [-4.174, 8.349, 4.428], [0.004, 2.086, 5.905], [-0.001, 6.262, 5.905], [-4.176, 6.258, 5.898], [-4.169, 10.439, 5.899], [-2.085, 10.433, 7.379], [2.097, 2.086, 7.377], [2.089, 6.262, 7.379], [-2.094, 6.258, 7.376], [2.101, 4.172, 8.852], [-2.098, 4.175, 8.855], [-2.125, 8.344, 8.849], [-6.212, 8.346, 8.848], [0.003, 4.176, 10.313], [-8.301, 8.323, 10.29], [-0.041, 8.362, 10.301], [-4.168, 8.338, 10.402], [-0.008, 2.063, 11.76], [0.013, 6.276, 11.781], [-4.143, 10.474, 11.851], [-4.188, 6.208, 11.861], [-2.074, 2.123, 13.302], [2.011, 2.286, 13.29], [-2.004, 6.035, 13.326], [-2.08, 10.436, 13.526], [-4.196, 8.368, 14.308], [1.328, 4.394, 15.044], [-1.384, 3.964, 15.114], [-6.736, 8.637, 15.208], [-1.657, 8.083, 15.212], [-3.715, 5.89, 15.502], [-4.681, 10.868, 15.475], [-0.667, 0.868, 16.681], [0.583, 7.558, 16.74], [-2.114, 10.449, 16.756], [-1.412, 5.818, 16.91], [1.342, 2.579, 16.872], [-4.21, 8.367, 16.958], [1.023, 5.164, 17.989], [-1.1, 3.24, 18.004], [-6.635, 8.664, 18.201], [-1.792, 8.076, 18.251], [-3.901, 5.919, 18.282], [-4.53, 10.831, 18.237], [0.676, 7.666, 19.536], [-2.124, 10.453, 19.638], [3.403, 4.945, 19.49], [-1.44, 5.609, 19.602], [-4.207, 8.371, 19.666], [1.332, 2.807, 19.544], [1.004, 5.27, 20.875], [-1.104, 3.173, 20.899], [-1.793, 8.019, 21.096], [-3.861, 5.951, 21.093], [-4.58, 10.815, 21.0], [-6.665, 8.721, 20.98], [-1.47, 5.637, 22.463], [-4.192, 8.364, 22.474], [1.327, 2.83, 22.345], [0.651, 7.683, 22.375], [-2.146, 10.458, 22.441], [3.413, 4.929, 22.312]]}}, {"contact_face": "(100)", "contact_strains_percent": [4.1, 4.1], "area_angstrom2": 87.1, "formula": "Au55Cu15In50P45", "electron_barrier_eV": 0.44, "hole_barrier_eV": 0.89, "interface_energy_J_per_m2": 0.6, "k_mesh": [4, 4, 1], "largest_force_eV_per_angstrom": 0.034, "relaxation_settled": true, "thickest_mixed_layer_angstrom": 0.0, "contact_atoms": 70, "contact_atoms_over_3.6_angstrom_from_the_semiconductors": 50, "structure_from_the_learned_potential": {"lattice_angstrom": [[4.174, 8.349, 0.0], [-8.349, 4.174, 0.0], [0.741, 3.381, 42.282]], "species": ["Cu", "Cu", "Au", "Au", "Cu", "Cu", "Au", "Au", "Au", "Cu", "Au", "Au", "Au", "Au", "Au", "Au", "Au", "Au", "Au", "Au", "In", "In", "In", "In", "In", "P", "P", "P", "P", "P", "In", "In", "In", "In", "In", "P", "P", "P", "P", "P", "In", "In", "In", "In", "In", "P", "P", "P", "P", "P", "In", "In", "In", "In", "In", "P", "P", "P", "P", "P", "In", "In", "In", "In", "In", "P", "P", "P", "P", "P", "In", "In", "In", "In", "In", "P", "P", "P", "P", "P", "In", "In", "In", "In", "In", "P", "P", "P", "P", "P", "In", "In", "In", "In", "In", "P", "P", "P", "P", "P", "In", "In", "In", "In", "In", "P", "P", "P", "P", "P", "In", "In", "In", "In", "In", "Au", "Au", "Au", "Au", "Au", "Au", "Au", "Au", "Au", "Au", "Au", "Cu", "Cu", "Au", "Au", "Cu", "Au", "Au", "Cu", "Cu", "Au", "Au", "Au", "Au", "Au", "Au", "Au", "Au", "Au", "Au", "Cu", "Au", "Cu", "Au", "Cu", "Au", "Cu", "Au", "Cu", "Au", "Au", "Au", "Au", "Au", "Au", "Au", "Au", "Au", "Au", "Au"], "cartesian_positions_angstrom": [[-5.659, 6.921, -17.404], [-2.05, 9.389, -17.415], [-2.493, 6.256, -17.423], [-5.936, 3.839, -17.398], [3.603, 8.458, -17.315], [-3.045, 3.436, -17.332], [0.747, 8.888, -17.344], [-5.253, 9.82, -17.316], [-0.114, 3.241, -17.205], [0.363, 5.92, -17.237], [-3.669, 8.124, -15.734], [-4.468, 5.371, -15.647], [-0.947, 7.532, -15.528], [-3.37, 10.94, -15.485], [-7.276, 5.53, -15.498], [-0.513, 10.563, -15.42], [-1.8, 1.788, -15.379], [2.011, 7.235, -15.26], [1.757, 4.25, -15.233], [-1.691, 4.657, -15.221], [3.884, 8.365, -13.44], [-3.742, 4.102, -13.376], [0.367, 8.372, -13.333], [-4.674, 8.356, -13.254], [0.013, 4.19, -13.205], [-4.186, 6.22, -11.886], [-4.226, 10.465, -11.856], [-4.103, 2.082, -11.835], [-0.021, 2.038, -11.82], [0.017, 6.318, -11.771], [-2.098, 10.434, -10.411], [-2.114, 6.318, -10.361], [-6.255, 6.193, -10.362], [2.09, 6.268, -10.278], [-2.06, 2.094, -10.274], [-2.096, 8.383, -8.874], [-6.259, 8.302, -8.881], [-6.258, 4.133, -8.87], [-2.086, 4.218, -8.87], [2.094, 8.353, -8.815], [-0.014, 8.357, -7.375], [-4.17, 4.172, -7.386], [-4.183, 8.349, -7.388], [0.014, -0.005, -7.365], [0.005, 4.179, -7.39], [-4.174, 2.091, -5.901], [-4.174, 6.259, -5.911], [-4.174, 10.427, -5.9], [0.004, 2.092, -5.908], [-0.0, 6.262, -5.908], [2.087, 6.262, -4.428], [-2.087, 2.087, -4.428], [-2.087, 6.262, -4.428], [-2.087, 10.436, -4.428], [-6.262, 6.262, -4.428], [2.087, 8.349, -2.952], [-2.087, 4.174, -2.952], [-2.087, 8.349, -2.952], [-6.262, 4.174, -2.952], [2.087, 4.174, -2.952], [-4.174, 8.349, -1.476], [0.0, 0.0, -1.476], [0.0, 4.174, -1.476], [0.0, 8.349, -1.476], [-4.174, 4.174, -1.476], [-4.174, 10.436, 0.0], [0.0, 2.087, 0.0], [0.0, 6.262, 0.0], [-4.174, 2.087, 0.0], [-4.174, 6.262, 0.0], [-2.087, 6.262, 1.476], [-2.087, 10.436, 1.476], [-6.262, 6.262, 1.476], [2.087, 6.262, 1.476], [-2.087, 2.087, 1.476], [-2.087, 8.349, 2.952], [-6.262, 4.174, 2.952], [2.087, 4.174, 2.952], [2.087, 8.349, 2.952], [-2.087, 4.174, 2.952], [0.0, 4.174, 4.428], [0.0, 8.349, 4.428], [-4.174, 4.174, 4.428], [-4.174, 8.349, 4.428], [0.0, 0.0, 4.428], [0.004, 6.259, 5.909], [-4.166, 2.086, 5.901], [-4.184, 6.261, 5.899], [-4.177, 10.438, 5.906], [-0.0, 2.087, 5.912], [-6.262, 6.273, 7.388], [2.088, 6.264, 7.392], [-2.09, 2.077, 7.39], [-2.096, 6.248, 7.365], [-2.082, 10.451, 7.366], [-2.087, 8.349, 8.809], [-6.225, 4.179, 8.867], [-2.135, 4.169, 8.867], [2.047, 4.178, 8.88], [2.132, 8.346, 8.885], [-0.007, 8.329, 10.276], [-4.167, 8.365, 10.281], [-0.071, 4.166, 10.348], [-8.278, 4.182, 10.365], [-4.184, 4.182, 10.411], [-0.082, 6.275, 11.796], [-4.094, 10.412, 11.809], [-4.165, 6.324, 11.85], [-0.025, 10.375, 11.837], [0.005, 2.096, 11.865], [2.078, 6.253, 13.165], [-2.124, 1.618, 13.27], [-6.235, 6.793, 13.293], [-2.121, 6.572, 13.425], [-2.046, 10.073, 13.425], [2.258, 7.988, 15.189], [1.885, 4.579, 15.245], [-3.522, 8.473, 15.286], [-0.632, 8.146, 15.317], [-3.998, 5.571, 15.402], [-4.366, 2.716, 15.433], [-3.21, 11.426, 15.499], [-1.02, 5.216, 15.547], [-1.347, 2.43, 15.704], [-6.876, 5.838, 15.718], [0.845, 6.493, 17.178], [-4.822, 10.139, 17.245], [0.994, 9.345, 17.313], [-5.127, 7.355, 17.329], [-1.872, 9.746, 17.347], [-2.323, 6.899, 17.323], [-2.811, 4.002, 17.406], [-0.326, 0.446, 17.406], [-5.577, 4.248, 17.402], [0.336, 3.628, 17.371], [-6.871, 6.002, 19.175], [-1.418, 2.3, 19.208], [-1.006, 5.235, 19.14], [-3.983, 5.646, 19.302], [-3.526, 8.55, 19.286], [1.908, 4.797, 19.208], [2.259, 7.686, 19.308], [-0.61, 8.068, 19.193], [-4.358, 2.642, 19.293], [-3.109, 11.428, 19.271], [0.226, 3.538, 21.099], [-0.192, 0.595, 21.135], [-2.256, 6.863, 21.122], [-2.643, 3.968, 21.11], [-4.801, 10.216, 21.18], [-5.274, 7.313, 21.144], [1.064, 9.368, 21.127], [0.624, 6.383, 21.132], [-5.638, 4.36, 21.151], [-1.857, 9.776, 21.169], [-6.906, 6.013, 23.039], [-1.456, 2.295, 23.002], [-1.001, 5.198, 23.104], [-3.911, 5.628, 22.964], [-3.574, 8.562, 23.019], [1.834, 4.778, 23.111], [2.287, 7.705, 23.022], [-0.591, 8.058, 22.983], [-4.343, 2.694, 23.012], [-3.102, 11.479, 23.118]]}, "structure_relaxed_in_r2scan": {"lattice_angstrom": [[4.174, 8.349, 0.0], [-8.349, 4.174, 0.0], [0.782, 3.347, 42.209]], "species": ["Cu", "Cu", "Au", "Au", "Cu", "Cu", "Au", "Au", "Au", "Cu", "Au", "Au", "Au", "Au", "Au", "Au", "Au", "Au", "Au", "Au", "In", "In", "In", "In", "In", "P", "P", "P", "P", "P", "In", "In", "In", "In", "In", "P", "P", "P", "P", "P", "In", "In", "In", "In", "In", "P", "P", "P", "P", "P", "In", "In", "In", "In", "In", "P", "P", "P", "P", "P", "In", "In", "In", "In", "In", "P", "P", "P", "P", "P", "In", "In", "In", "In", "In", "P", "P", "P", "P", "P", "In", "In", "In", "In", "In", "P", "P", "P", "P", "P", "In", "In", "In", "In", "In", "P", "P", "P", "P", "P", "In", "In", "In", "In", "In", "P", "P", "P", "P", "P", "In", "In", "In", "In", "In", "Au", "Au", "Au", "Au", "Au", "Au", "Au", "Au", "Au", "Au", "Au", "Cu", "Cu", "Au", "Au", "Cu", "Au", "Au", "Cu", "Cu", "Au", "Au", "Au", "Au", "Au", "Au", "Au", "Au", "Au", "Au", "Cu", "Au", "Cu", "Au", "Cu", "Au", "Cu", "Au", "Cu", "Au", "Au", "Au", "Au", "Au", "Au", "Au", "Au", "Au", "Au", "Au"], "cartesian_positions_angstrom": [[-5.667, 6.941, -17.416], [-2.07, 9.397, -17.436], [-2.472, 6.284, -17.421], [-5.943, 3.829, -17.387], [3.577, 8.451, -17.327], [-3.069, 3.46, -17.338], [0.712, 8.917, -17.347], [-5.291, 9.85, -17.312], [-0.108, 3.275, -17.19], [0.333, 5.951, -17.231], [-3.688, 8.136, -15.741], [-4.471, 5.373, -15.67], [-0.972, 7.575, -15.515], [-3.374, 10.926, -15.495], [-7.289, 5.502, -15.523], [-0.52, 10.574, -15.402], [-1.791, 1.796, -15.427], [1.994, 7.285, -15.267], [1.784, 4.246, -15.228], [-1.699, 4.654, -15.227], [3.854, 8.348, -13.428], [-3.69, 4.114, -13.373], [0.351, 8.356, -13.314], [-4.671, 8.349, -13.243], [0.028, 4.184, -13.21], [-4.176, 6.213, -11.873], [-4.209, 10.458, -11.843], [-4.1, 2.086, -11.838], [-0.008, 2.022, -11.819], [0.011, 6.306, -11.749], [-2.087, 10.422, -10.403], [-2.112, 6.308, -10.345], [-6.248, 6.18, -10.362], [2.094, 6.264, -10.282], [-2.05, 2.083, -10.286], [-2.092, 8.375, -8.862], [-6.254, 8.298, -8.883], [-6.253, 4.126, -8.864], [-2.084, 4.202, -8.865], [2.096, 8.35, -8.814], [-0.009, 8.349, -7.374], [-4.166, 4.166, -7.386], [-4.183, 8.345, -7.39], [0.018, -0.008, -7.367], [0.01, 4.172, -7.397], [-4.174, 2.087, -5.9], [-4.173, 6.258, -5.909], [-4.176, 10.425, -5.9], [0.004, 2.09, -5.906], [0.001, 6.255, -5.907], [2.087, 6.262, -4.428], [-2.087, 2.087, -4.428], [-2.087, 6.262, -4.428], [-2.087, 10.436, -4.428], [-6.262, 6.262, -4.428], [2.087, 8.349, -2.952], [-2.087, 4.174, -2.952], [-2.087, 8.349, -2.952], [-6.262, 4.174, -2.952], [2.087, 4.174, -2.952], [-4.174, 8.349, -1.476], [0.0, 0.0, -1.476], [0.0, 4.174, -1.476], [0.0, 8.349, -1.476], [-4.174, 4.174, -1.476], [-4.174, 10.436, 0.0], [0.0, 2.087, 0.0], [0.0, 6.262, 0.0], [-4.174, 2.087, 0.0], [-4.174, 6.262, 0.0], [-2.087, 6.262, 1.476], [-2.087, 10.436, 1.476], [-6.262, 6.262, 1.476], [2.087, 6.262, 1.476], [-2.087, 2.087, 1.476], [-2.087, 8.349, 2.952], [-6.262, 4.174, 2.952], [2.087, 4.174, 2.952], [2.087, 8.349, 2.952], [-2.087, 4.174, 2.952], [0.0, 4.174, 4.428], [0.0, 8.349, 4.428], [-4.174, 4.174, 4.428], [-4.174, 8.349, 4.428], [0.0, 0.0, 4.428], [0.001, 6.26, 5.909], [-4.17, 2.087, 5.901], [-4.186, 6.264, 5.901], [-4.184, 10.44, 5.907], [-0.005, 2.089, 5.913], [-6.265, 6.282, 7.395], [2.084, 6.266, 7.402], [-2.094, 2.081, 7.397], [-2.098, 6.25, 7.372], [-2.086, 10.456, 7.368], [-2.095, 8.356, 8.811], [-6.229, 4.188, 8.862], [-2.143, 4.173, 8.871], [2.043, 4.183, 8.888], [2.117, 8.352, 8.885], [-0.021, 8.338, 10.291], [-4.168, 8.375, 10.296], [-0.081, 4.174, 10.358], [-8.285, 4.195, 10.357], [-4.194, 4.186, 10.419], [-0.105, 6.289, 11.802], [-4.106, 10.436, 11.8], [-4.176, 6.328, 11.861], [-0.035, 10.385, 11.856], [0.001, 2.1, 11.861], [2.065, 6.232, 13.175], [-2.115, 1.598, 13.275], [-6.249, 6.832, 13.302], [-2.134, 6.593, 13.44], [-2.074, 10.101, 13.431], [2.247, 8.0, 15.201], [1.889, 4.581, 15.261], [-3.481, 8.478, 15.309], [-0.638, 8.131, 15.371], [-4.031, 5.558, 15.426], [-4.373, 2.71, 15.456], [-3.158, 11.444, 15.541], [-1.052, 5.22, 15.581], [-1.361, 2.423, 15.737], [-6.87, 5.842, 15.73], [0.862, 6.48, 17.184], [-4.797, 10.141, 17.25], [0.995, 9.342, 17.353], [-5.104, 7.376, 17.331], [-1.854, 9.75, 17.387], [-2.344, 6.896, 17.363], [-2.83, 3.992, 17.423], [-0.314, 0.433, 17.425], [-5.586, 4.253, 17.448], [0.342, 3.624, 17.381], [-6.862, 6.01, 19.15], [-1.414, 2.296, 19.206], [-0.998, 5.24, 19.114], [-3.991, 5.648, 19.302], [-3.507, 8.536, 19.298], [1.918, 4.792, 19.196], [2.265, 7.682, 19.316], [-0.592, 8.063, 19.203], [-4.351, 2.645, 19.319], [-3.114, 11.412, 19.282], [0.248, 3.518, 21.076], [-0.165, 0.601, 21.107], [-2.243, 6.846, 21.096], [-2.618, 3.988, 21.082], [-4.786, 10.209, 21.156], [-5.278, 7.319, 21.119], [1.073, 9.368, 21.113], [0.633, 6.348, 21.109], [-5.638, 4.36, 21.127], [-1.852, 9.771, 21.158], [-6.892, 6.004, 23.0], [-1.444, 2.293, 22.938], [-0.983, 5.191, 23.076], [-3.899, 5.629, 22.896], [-3.562, 8.556, 22.987], [1.845, 4.764, 23.082], [2.302, 7.7, 22.96], [-0.57, 8.036, 22.926], [-4.316, 2.696, 22.948], [-3.1, 11.469, 23.085]]}}], "notes_on_the_results": {"notes": ["the search could add or remove atoms at the chemical potentials given, as if from a reservoir, and the interface energy includes what that gained; had the two crystals been their only source, with pure elements left over, the same cells would give 0.76 J/m², or less if those elements reacted in turn"]}, "run_times": ["structure search with the learned potential PET-MAD, 6 runs (112 to 165 atoms): 425 to 866 s each on 16 vCPUs (AMD EPYC, Intel Xeon).", "r²SCAN relaxation in our DFT code, 4 runs (124 to 165 atoms): 135 to 377 s each on 16 vCPUs (AMD EPYC, Intel Xeon).", "r²SCAN single point in our DFT code (124 atoms): 1,125 s on 16 vCPUs (AMD EPYC).", "r²SCAN single point in our DFT code, 2 runs (163 to 165 atoms): 148 to 428 s each on 60 vCPUs (AMD EPYC, Intel Xeon).", "r²SCAN single point in our DFT code (124 atoms): 159 s on 16 vCPUs (AMD EPYC)."]}